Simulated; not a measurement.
{"formula": "Pd3PtSn", "space_group": "Pnma", "property": "electric field gradients and quadrupole couplings", "method": {"name": "r²SCAN", "program": "our DFT code", "known_error": "These runs use's own PAW data, which differ from the ground state's."}, "notes": ["The gradients are for atoms at rest. Vzz is the tensor's principal value of largest size. A coupling is the size of eQVzz/h, for the isotope's tabulated quadrupole moment Q (Stone, IAEA, INDC(NDS)-0833, 2021). A site's number counts its element's sites in the structure's order.", "Spin–orbit coupling is left out, which can move the gradients at and beside Pt and Sn. In our tests it moved some heavy elements' by next to nothing, and Bi's in Bi₂Se₃ by over half.", "We haven't compared a gradient at Pt with measurement, so the known error doesn't cover it."], "caution": "Some of these results are doubtful; see the notes after them.", "values": {"sites": {"Pd1": {"Vzz_1e21_V_per_m2": -6.86, "asymmetry": 0.34, "isotope": "105Pd", "quadrupole_coupling_size_MHz": 109, "highest_NQR_line_MHz": 32.1}, "Pd2": {"Vzz_1e21_V_per_m2": 3.77, "asymmetry": 0.78, "isotope": "105Pd", "quadrupole_coupling_size_MHz": 60.2, "highest_NQR_line_MHz": 16.5}, "Pd3": {"Vzz_1e21_V_per_m2": -8.3, "asymmetry": 0.01, "isotope": "105Pd", "quadrupole_coupling_size_MHz": 132, "highest_NQR_line_MHz": 39.7}, "Pt": {"Vzz_1e21_V_per_m2": -4.64, "asymmetry": 0.55, "Vzz_axis": "at 57° to its shortest bond (to Pd)"}, "Sn": {"Vzz_1e21_V_per_m2": 1.75, "asymmetry": 0.78}}}, "structure": {"cell": {"a": 5.633, "b": 4.026, "c": 13.973}, "sites": [["Pd", "4c", 0.1225, 0.25, 0.151], ["Pd", "4c", 0.1287, 0.25, 0.5522], ["Pd", "4c", 0.1321, 0.25, 0.7514], ["Pt", "4c", 0.1258, 0.25, 0.9509], ["Sn", "4c", 0.1246, 0.25, 0.3531]], "relaxed_in": "r²SCAN", "starting_structure": "a calculated one from the Alexandria database"}, "ground_state": {"method": "r²SCAN", "program": "our DFT code", "energy_above_hull_meV_per_atom": 15, "magnetic_order": "none"}, "notes_on_the_results": {"notes": ["By Löwdin's projections in our DFT code, Pt's d orbitals hold 9.09 electrons, and dxy + dx²−y² − (dxz + dyz)/2 − dz² is −0.04, with z along the axis of Vzz. These counts move charge from anions to cations, so they compare only between sites with like neighbours, and to about 0.03 electron. A positive imbalance makes Vzz more positive, but uneven p orbitals, which aren't counted, often outweigh it.", "The gradient at Pd1, Pd2, Pd3 and Pt is what is left of large parts that cancel. In our repeats of gradients over 0.3 × 10²¹ V/m² that passed our other checks, our DFT code's and VASP's sizes differed by over a quarter at 3 of 36 sites of Pd.", "At Pd1, Pd2, Pd3 and Sn, a coarser mesh of k-points may change the gradient by up to a quarter, or by 0.04 × 10²¹ V/m² where it is small."]}, "run_times": {"this_property": ["Our DFT code, r²SCAN single point with electric field gradients (20 atoms, 648 k-points): 87 s on 16 vCPUs (Intel Xeon).", "Our DFT code, r²SCAN single point with electric field gradients on a coarser k-mesh as a check (20 atoms, 288 k-points): 89 s on 4 vCPUs (Intel Xeon).", "Our DFT code, r²SCAN single point (20 atoms, 288 k-points): 25 s on 16 vCPUs (AMD EPYC).", "Together these used 36 vCPU-minutes."]}}